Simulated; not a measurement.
{"formula": "YAgAl2", "space_group": "R-3m", "property": "optical response and colour of a metal", "method": {"name": "r²SCAN", "program": "dft", "known_error": "In our tests on 21 metals, its reflectance near 633 nm missed the measured one by 4 percentage points in the median, but by 19 to 28 in copper, TiN and AuAl₂, and in an earlier test by 38 in VN."}, "notes": ["The spectrum is that of independent particles, without local fields or spin–orbit coupling. The free electrons' damping isn't calculated, but taken as 0.1 eV. The transitions between bands are smeared by 0.1 eV, and their lifetimes, which would smooth peaks and dips, are left out.", "A reflectance is a flat surface's at normal incidence, and the colour is that of its mirror reflection in daylight. They and ε are means over polarisations. The film is free-standing and has that mean ε, and the sunlight is AM1.5G. The sphere is far smaller than the wavelength, and a value for a range is a mean over photon energy. The dip is the lowest clear local minimum from 390 to 750 nm, and its place is only rough.", "r²SCAN puts the filled d bands of Ag too high, so any transitions from them begin too low, in a true metal by some tenths of an eV.", "The lowest plasmon is taken as the first energy at which ε₁ rises through zero with an ε₂ under 2, or under 5 if that zero is sharp. The strongest peak of energy loss can lie far higher. Over 8 eV ε₁ often grazes zero, so the plasmon can be many eV wide, and another zero could have counted. Its energy hasn't been tested against measurement."], "structure": {"cell": {"a": 5.554, "c": 26.268}, "sites": [["Y", "3a", 0, 0, 0], ["Y", "6c", 0, 0, 0.1416], ["Ag", "3b", 0, 0, 0.5], ["Ag", "6c", 0, 0, 0.3352], ["Al", "18h", 0.1635, 0.8365, 0.2497]], "relaxed_in": "r²SCAN", "starting_structure": "a calculated one, made by putting other elements into a structure from the Materials Project or the Crystallography Open Database and relaxing it with the learned potential PET-OMat"}, "values": {"unscreened_plasma_energy_of_free_electrons_eV": 3.55, "least_unscreened_plasma_energy_over_polarisations_eV": 2.79, "polarisation_of_plasmon_and_onset": "across c", "lowest_plasmon_eV": 13.5, "interband_onset_eV": null, "reflectance_percent": {"450 nm": 55, "550 nm": 53, "633 nm": 52, "650 nm": 52}, "permittivity_at_633_nm": {"ε1": 1.6, "ε2": 19}, "dip_in_reflectance": {"wavelength_nm": 600, "reflectance_percent": 51}, "interband_ε2": {"0.5 eV": 84, "0.75 eV": 41, "1 eV": 24, "1.25 eV": 20, "1.5 eV": 19, "2 eV": 19, "3 eV": 15, "5 eV": 6.7}, "colour_CIELAB": {"L*": 78, "a*": -1, "b*": -3, "C*": 3}, "sunlight_absorbed_by_an_opaque_piece_percent": 42, "daylight_through_a_10_nm_film_percent": 22, "width_of_hyperbolic_range_eV": 0.0, "absorption_of_a_small_sphere_in_water_um2_per_um3": {"400 to 700 nm": 14, "700 to 1350 nm": 6.4}, "mean_interband_ε2_from_800_to_2500_nm": 33}, "ground_state": {"method": "r²SCAN", "program": "dft", "energy_above_hull_meV_per_atom": 18, "magnetic_order": "none"}, "notes_on_the_results": {"notes": ["The free electrons' plasma energy is 3.55 eV (3.9 across c and 2.8 along c). The plasmon is given for light polarised across c, where the crystal conducts best. That polarisation's ε₁ first rises through zero at 1.39 eV, but with an ε₂ of 18 that is too damped to count as a plasmon. The lowest zero that is sharp, or has little loss, is the plasmon at 13.50 eV.", "For light polarised across c, the ε₂ of the transitions between bands is already over 1 at 0.3 eV, the lowest energy that is looked at, so no onset is given. A clear window, in which it stays under 1 just above the plasmon, is looked for only where the plasmon lies under 5 eV.", "At 633 nm, depending on the polarisation, it reflects 53% across c and 48% along c, a contrast of 5 points.", "The absorption of a small sphere of it in water has no strong, clear peak between 0.5 and 5 eV, but rises to 77 μm² per μm³ by 5 eV. The sphere's plasmon needs ε₁ near −3.5 and a small ε₂.", "From 1.80 eV to 1.93 eV, ε₁ is negative for one polarisation and positive for another, and that is the widest of several such stretches. But to count as hyperbolic it has to be larger in size than ε₂ in both, and no such range is 0.05 eV wide. Within that stretch it comes nearest at 1.84 eV, where ε is −0.33 + 21i across c and 4.3 + 19i along c."]}, "run_times": {"this_property": ["r²SCAN single point with independent-particle optics (12 atoms, 256 k-points, 139 bands, k·p interpolation between the k-points): 85 s on 4 vCPUs (AMD EPYC)."]}}